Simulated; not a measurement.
{"formula": "Sr2MgIn", "space_group": "Fm-3m", "property": "plasma frequency and Fermi velocity", "method": {"name": "r²SCAN", "program": "The DFT code and BoltzTraP2 26.3.1", "known_error": "In our tests on 28 metals, its plasma frequencies missed the measured ones by 13% in the median and were mostly too high, most of all in the magnets Fe and FeSn, at 1.7 and 2.6 times the measured."}, "notes": ["BoltzTraP2 interpolated the bands from 145 irreducible k-points. The sums over the Fermi surface are at 300 K, without spin–orbit coupling. The plasma frequency is Drude's, unscreened. All electrons are taken to have one mean free path λ, which isn't calculated. Correlations that make electrons heavier are left out."], "structure": {"cell": {"a": 8.203}, "sites": [["Sr", "8c", 0.25, 0.25, 0.25], ["Mg", "4a", 0, 0, 0], ["In", "4b", 0.5, 0.5, 0.5]], "relaxed_in": "r²SCAN", "starting_structure": "a calculated one from the Materials Project"}, "values": {"plasma_frequency_eV": 4.22, "rms_fermi_velocity_1e5_m_per_s": 6.07, "resistivity_times_mean_free_path_1e-16_ohm_m2": 17.5}, "ground_state": {"method": "r²SCAN", "program": "dft", "energy_above_hull_meV_per_atom": 36, "magnetic_order": "none"}, "notes_on_the_results": {"notes": ["On their own k-mesh, these sums have 0.64 states per eV and atom at the Fermi level.", "The remaining notes are on the crystal's structure and ground state.", "The crystal lies 36 meV per atom above another structure of this formula, one built by analogy with a form of Ba₂MgIn, in space group Cmcm."]}, "run_times": {"this_property": ["r²SCAN single point with band energies, 5 runs (4 atoms, 7×7×7 k-mesh): from 6 s (bands at 29 k-points) to 18 s (bands at 320 k-points) on 4 vCPUs (AMD EPYC), summing to 56 s.", "BoltzTraP2, band interpolation and Boltzmann transport, 3 runs (4 atoms, 3 bands): from 6 s (72 irreducible k-points) to 11 s (145 irreducible k-points) on 4 vCPUs (Intel Xeon), summing to 24 s.", "Together these used 5.3 vCPU-minutes."]}}